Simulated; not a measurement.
{"formula": "Mn(N2H4)(SO4)", "space_group": "Pccn", "property": "Bader charges", "method": {"name": "r²SCAN, with Bader's analysis of the density", "program": "our DFT code", "known_error": "In our tests on over 100 crystals, our DFT code's and VASP's mean charges of an element differed by 0.01 e in the median, and by about 0.3 e at most, in perchlorates, where our DFT code's match a calculation with all the electrons."}, "notes": ["A Bader charge is not an oxidation state: in a salt it's usually smaller, and in an alloy it also counts how the atoms share the space.", "Our own script averages the atoms' charges, and gives any maximum of the density on a bond between two like atoms of a non-metal or metalloid to those atoms.", "The remaining notes are on the crystal's structure and ground state.", "r²SCAN can choose the wrong magnetic order, or give one to a crystal that really has none."], "caution": "The crystal's structure or ground state is in some doubt; see the notes after the results.", "values": {"mean_charges_e": {"Mn": 1.57, "N": -0.82, "H": 0.44, "S": 4.07, "O": -1.44}, "mean_basin_volumes_Å3": {"Mn": 10.2, "N": 12.3, "H": 3.2, "S": 3.5, "O": 15.6}}, "structure": {"cell": {"a": 6.387, "b": 7.873, "c": 9.046}, "sites": [["Mn", "4a", 0, 0, 0], ["N", "8e", 0.2328, 0.6582, 0.0784], ["H", "8e", 0.1062, 0.6394, 0.0118], ["H", "8e", 0.1865, 0.6254, 0.1823], ["S", "4c", 0.25, 0.25, 0.2405], ["O", "8e", 0.0636, 0.2183, 0.1462], ["O", "8e", 0.2127, 0.0984, 0.8334]], "relaxed_in": "r²SCAN", "starting_structure": "a measured one from the Crystallography Open Database"}, "ground_state": {"method": "r²SCAN", "program": "our DFT code", "energy_above_hull_meV_per_atom": 117, "magnetic_order": "antiferromagnetic"}, "notes_on_the_results": {"notes": ["The remaining notes are on the crystal's structure and ground state.", "Without a U, the gap in r²SCAN of a compound with moments on an open d shell can be several times too narrow."]}, "run_times": {"this_property": ["Our DFT code, r²SCAN single point with Bader charges (48 atoms, 80 k-points, spin-polarised): 64 s on 16 vCPUs (AMD EPYC)."]}}